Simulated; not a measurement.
{"formula": "Ca2Ni6P3", "space_group": "P-62m", "property": "Bader charges", "method": {"name": "r²SCAN, with Bader's analysis of the density", "program": "our DFT code", "known_error": "In our tests on over 100 crystals, our DFT code's and VASP's mean charges of an element differed by 0.01 e in the median, and by about 0.3 e at most, in perchlorates, where our DFT code's match a calculation with all the electrons."}, "notes": ["Sites are numbered by element in the order of the structure's list, and are given only where an element's atoms differ by 0.05 e or more.", "A Bader charge is not an oxidation state: in a salt it's usually smaller, and in an alloy it also counts how the atoms share the space.", "Our own script averages the atoms' charges, and gives any maximum of the density on a bond between two like atoms of a non-metal or metalloid to those atoms.", "Electrons between the atoms, as in an electride, count as an atom's unless the density has a maximum there."], "values": {"mean_charges_e": {"Ca": 1.37, "Ni": -0.06, "P": -0.79}, "charges_of_unlike_sites_e": {"Ni1": -0.11, "Ni2": -0.01}, "mean_basin_volumes_Å3": {"Ca": 11.8, "Ni": 13.0, "P": 17.5}}, "structure": {"cell": {"a": 6.766, "c": 3.88}, "sites": [["Ca", "2c", "1/3", "2/3", 0], ["Ni", "3f", 0.2008, 0, 0], ["Ni", "3g", 0.7051, 0, 0.5], ["P", "3g", 0.3609, 0, 0.5]], "relaxed_in": "r²SCAN", "starting_structure": "a calculated one from the Alexandria database"}, "ground_state": {"method": "r²SCAN", "program": "our DFT code", "energy_above_hull_meV_per_atom": 53, "magnetic_order": "none"}, "run_times": {"this_property": ["Our DFT code, r²SCAN single point with Bader charges (11 atoms, 832 k-points): 53 s on 4 vCPUs (AMD EPYC)."]}}